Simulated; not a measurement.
{"material": "Si/Si₀.₂₁₈₇₅Ge₀.₇₈₁₂₅ on Si(001)", "family": "junctions of silicon, germanium and tin", "design": {"substrate": "Si", "face": "001", "first": "Si", "second": "Si0.21875Ge0.78125"}, "junction": "Si/Si₀.₂₁₈₇₅Ge₀.₇₈₁₂₅ on Si(001)", "substrate": "Si", "face": "001", "method": "VASP. Each layer is strained to the substrate's lattice and relaxed in r²SCAN+rVV10. Its band edges are HSE06's, plus the shift that spin–orbit coupling gives the valence edge in r²SCAN. A superlattice of the two, relaxed in r²SCAN, lines them up. An alloy's conduction edge is the centre of its lowest unfolded valley. Its valence edge comes from the centre of its cell's three top levels, split again by the standard three-band formula, with its parents' calculated splitting under this strain and the cell's own strength of spin–orbit coupling.", "check_against_measurements": {"summary": "Against 19 measured junctions on (001), the barrier for holes missed by 0.10 eV on average, which passed narrowly. Most were measured by only one laboratory each, 17 have pure silicon as one side, and only three differ in tin, by up to 10%. The four barriers for electrons all join silicon to alloys with at most 35% germanium, so those in germanium-rich or tin alloys are unchecked, as are junctions of germanium with its tin alloys, the (110) face and the gaps.", "properties": {"barrier for holes": {"bar": "met", "least_change_taken_as_resolved": "0.2 eV"}, "barrier for electrons": {"bar": "missed, with only four measured junctions against the six needed, though those were 0.05 eV off on average", "least_change_taken_as_resolved": "0.2 eV"}}}, "limits": "The atoms are at rest and the interfaces abrupt. Each layer is taken as coherent and uniform, whether or not it could be grown so. This method's gaps are mostly too small, by up to about 0.3 eV in cubic III–V compounds, 0.5 in cubic II–VI ones and 0.9 in ZnO, so it can close a narrow gap that is really open. Against the centre of the top levels in cells of 256 atoms, in r²SCAN without spin–orbit coupling, an alloy's valence edge was mostly within 0.04 eV, but up to 0.12 too low in alloys of very unlike anions, whose highest, partly localised level lay up to 0.18 above it. The small cell also mixes the valleys, so the conduction edge can lie 0.3 eV above the cell's lowest level, and is then uncertain by about 0.1.", "definition": "A barrier is the step in energy that a carrier meets in passing from the first layer into the second, as the mean of the superlattice's two interfaces. For electrons it is the second layer's conduction edge less the first's, and for holes the first layer's valence edge less the second's.", "barriers_eV": {"HSE06": {"electrons": 0.286, "holes": -0.754}, "HSE06 with spin–orbit coupling": {"electrons": 0.286, "holes": -0.82}}, "alignment_as_calculated": "of type II, with electrons in the first layer and holes in the second, whose edges lie 0.30 eV apart", "first_layer": {"material": "Si", "cell": "four atoms", "unstrained_a_by_Vegards_law_A": 5.432, "mean_strain_in_plane_percent": 0.0, "strain_along_growth_axis_percent": 0.0, "mean_tensile_stress_in_plane_GPa": 0.0, "mean_bond_lengths_A": {"Si–Si": 2.352}, "band_gap_eV": {"HSE06": 1.138, "HSE06 with spin–orbit coupling": 1.123}, "HSE06_valleys_above_conduction_edge_eV": {"Δ": [-0.0, -0.0, 0.0], "X": [0.15, 0.15, 0.15], "L": [1.1, 1.1, 1.1, 1.1], "Γ": [2.18]}, "r2SCAN_splitting_of_top_two_valence_bands_eV": 0.0, "structure_before_relaxing": {"cell_A": [[3.841, 0.0, 0.0], [0.0, 3.841, 0.0], [0.0, 0.0, 5.432]], "symbols": ["Si", "Si", "Si", "Si"], "positions_A": [[0.0, 0.0, 0.679], [1.92, 0.0, 2.037], [1.92, 1.92, 3.395], [0.0, 1.92, 4.753]]}, "structure_after_relaxing": {"cell_A": [[3.841, 0.0, 0.0], [0.0, 3.841, 0.0], [0.0, 0.0, 5.432]], "symbols": ["Si", "Si", "Si", "Si"], "positions_A": [[0.0, 0.0, 0.679], [1.92, 0.0, 2.037], [1.92, 1.92, 3.395], [0.0, 1.92, 4.753]]}}, "second_layer": {"material": "Si0.21875Ge0.78125", "cell": "one special quasirandom structure of 32 atoms", "unstrained_a_by_Vegards_law_A": 5.602, "mean_strain_in_plane_percent": -3.03, "strain_along_growth_axis_percent": 2.09, "mean_tensile_stress_in_plane_GPa": -5.0, "mean_bond_lengths_A": {"Ge–Ge": 2.412, "Si–Ge": 2.372, "Si–Si": 2.34}, "band_gap_eV": {"HSE06": 0.671, "HSE06 with spin–orbit coupling": 0.59}, "HSE06_valleys_above_conduction_edge_eV": {"Δ": [0.0, 0.0, 0.47], "X": [0.17, 0.16, 0.57], "L": [0.35, 0.33, 0.34, 0.32], "Γ": [1.16]}, "splitting_of_top_two_valence_bands_from_its_parents_under_this_strain_eV": 0.13, "small_cells_own_highest_level_above_the_valence_edge_eV": 0.003, "structure_before_relaxing": {"cell_A": [[7.682, 0.0, 0.0], [0.0, 7.682, 0.0], [0.0, 0.0, 11.533]], "symbols": ["Ge", "Si", "Ge", "Si", "Ge", "Si", "Ge", "Si", "Ge", "Ge", "Si", "Ge", "Ge", "Ge", "Ge", "Ge", "Si", "Si", "Ge", "Ge", "Ge", "Ge", "Ge", "Ge", "Ge", "Ge", "Ge", "Ge", "Ge", "Ge", "Ge", "Ge"], "positions_A": [[0.0, 0.0, 0.721], [1.92, 0.0, 2.162], [1.92, 1.92, 3.604], [0.0, 1.92, 5.046], [0.0, 0.0, 6.487], [1.92, 0.0, 7.929], [1.92, 1.92, 9.371], [0.0, 1.92, 10.812], [0.0, 3.841, 0.721], [1.92, 3.841, 2.162], [1.92, 5.762, 3.604], [0.0, 5.762, 5.046], [0.0, 3.841, 6.487], [1.92, 3.841, 7.929], [1.92, 5.762, 9.371], [0.0, 5.762, 10.812], [3.841, 0.0, 0.721], [5.762, 0.0, 2.162], [5.762, 1.92, 3.604], [3.841, 1.92, 5.046], [3.841, 0.0, 6.487], [5.762, 0.0, 7.929], [5.762, 1.92, 9.371], [3.841, 1.92, 10.812], [3.841, 3.841, 0.721], [5.762, 3.841, 2.162], [5.762, 5.762, 3.604], [3.841, 5.762, 5.046], [3.841, 3.841, 6.487], [5.762, 3.841, 7.929], [5.762, 5.762, 9.371], [3.841, 5.762, 10.812]]}, "structure_after_relaxing": {"cell_A": [[7.682, 0.0, 0.0], [0.0, 7.682, 0.0], [0.0, 0.0, 11.438]], "symbols": ["Ge", "Si", "Ge", "Si", "Ge", "Si", "Ge", "Si", "Ge", "Ge", "Si", "Ge", "Ge", "Ge", "Ge", "Ge", "Si", "Si", "Ge", "Ge", "Ge", "Ge", "Ge", "Ge", "Ge", "Ge", "Ge", "Ge", "Ge", "Ge", "Ge", "Ge"], "positions_A": [[0.005, 0.022, 0.743], [1.936, -0.017, 2.145], [1.898, 1.888, 3.571], [0.004, 1.904, 4.993], [0.029, 0.023, 6.429], [1.912, 0.008, 7.863], [1.898, 1.886, 9.303], [0.01, 1.905, 10.734], [0.011, 3.815, 0.692], [1.913, 3.858, 2.17], [1.919, 5.792, 3.542], [0.029, 5.779, 4.969], [0.003, 3.82, 6.392], [1.915, 3.835, 7.868], [1.921, 5.797, 9.277], [0.005, 5.773, 10.73], [3.836, 0.002, 0.77], [5.745, 0.009, 2.122], [5.786, 1.884, 3.574], [3.839, 1.909, 4.998], [3.811, -0.0, 6.456], [5.769, 0.004, 7.859], [5.784, 1.913, 9.33], [3.831, 1.882, 10.757], [3.832, 3.84, 0.72], [5.77, 3.832, 2.144], [5.762, 5.797, 3.544], [3.811, 5.775, 4.974], [3.838, 3.843, 6.422], [5.766, 3.836, 7.864], [5.761, 5.769, 9.301], [3.836, 5.801, 10.754]]}}, "superlattice_before_relaxing": {"cell_A": [[7.682, 0.0, 0.0], [0.0, 7.682, 0.0], [0.0, 0.0, 33.453]], "symbols": ["Si", "Si", "Si", "Si", "Si", "Si", "Si", "Si", "Si", "Si", "Si", "Si", "Si", "Si", "Si", "Si", "Si", "Si", "Si", "Si", "Si", "Si", "Si", "Si", "Si", "Si", "Si", "Si", "Si", "Si", "Si", "Si", "Si", "Si", "Si", "Si", "Si", "Si", "Si", "Si", "Si", "Si", "Si", "Si", "Si", "Si", "Si", "Si", "Ge", "Si", "Ge", "Si", "Ge", "Si", "Ge", "Si", "Ge", "Ge", "Si", "Ge", "Ge", "Ge", "Ge", "Ge", "Si", "Si", "Ge", "Ge", "Ge", "Ge", "Ge", "Ge", "Ge", "Ge", "Ge", "Ge", "Ge", "Ge", "Ge", "Ge", "Ge", "Si", "Ge", "Si", "Ge", "Ge", "Si", "Ge", "Si", "Si", "Ge", "Ge", "Ge", "Ge", "Ge", "Ge"], "positions_A": [[0.0, 0.0, 0.679], [1.92, 0.0, 2.037], [1.92, 1.92, 3.395], [0.0, 1.92, 4.753], [0.0, 0.0, 6.111], [1.92, 0.0, 7.469], [1.92, 1.92, 8.827], [0.0, 1.92, 10.185], [0.0, 0.0, 11.543], [1.92, 0.0, 12.901], [1.92, 1.92, 14.259], [0.0, 1.92, 15.617], [0.0, 3.841, 0.679], [1.92, 3.841, 2.037], [1.92, 5.762, 3.395], [0.0, 5.762, 4.753], [0.0, 3.841, 6.111], [1.92, 3.841, 7.469], [1.92, 5.762, 8.827], [0.0, 5.762, 10.185], [0.0, 3.841, 11.543], [1.92, 3.841, 12.901], [1.92, 5.762, 14.259], [0.0, 5.762, 15.617], [3.841, 0.0, 0.679], [5.762, 0.0, 2.037], [5.762, 1.92, 3.395], [3.841, 1.92, 4.753], [3.841, 0.0, 6.111], [5.762, 0.0, 7.469], [5.762, 1.92, 8.827], [3.841, 1.92, 10.185], [3.841, 0.0, 11.543], [5.762, 0.0, 12.901], [5.762, 1.92, 14.259], [3.841, 1.92, 15.617], [3.841, 3.841, 0.679], [5.762, 3.841, 2.037], [5.762, 5.762, 3.395], [3.841, 5.762, 4.753], [3.841, 3.841, 6.111], [5.762, 3.841, 7.469], [5.762, 5.762, 8.827], [3.841, 5.762, 10.185], [3.841, 3.841, 11.543], [5.762, 3.841, 12.901], [5.762, 5.762, 14.259], [3.841, 5.762, 15.617], [0.005, 0.022, 17.039], [1.936, 7.665, 18.441], [1.898, 1.888, 19.867], [0.004, 1.904, 21.289], [0.029, 0.023, 22.725], [1.912, 0.008, 24.159], [1.898, 1.886, 25.599], [0.01, 1.905, 27.03], [0.011, 3.815, 16.988], [1.913, 3.858, 18.466], [1.919, 5.792, 19.838], [0.029, 5.779, 21.265], [0.003, 3.82, 22.688], [1.915, 3.835, 24.164], [1.921, 5.797, 25.573], [0.005, 5.773, 27.026], [3.836, 0.002, 17.066], [5.745, 0.009, 18.418], [5.786, 1.884, 19.87], [3.839, 1.909, 21.294], [3.811, 7.682, 22.752], [5.769, 0.004, 24.155], [5.784, 1.913, 25.626], [3.831, 1.882, 27.053], [3.832, 3.84, 17.016], [5.77, 3.832, 18.44], [5.762, 5.797, 19.84], [3.811, 5.775, 21.27], [3.838, 3.843, 22.718], [5.766, 3.836, 24.16], [5.761, 5.769, 25.597], [3.836, 5.801, 27.05], [0.005, 0.022, 28.477], [1.936, 7.665, 29.88], [1.898, 1.888, 31.305], [0.004, 1.904, 32.728], [0.011, 3.815, 28.426], [1.913, 3.858, 29.904], [1.919, 5.792, 31.276], [0.029, 5.779, 32.704], [3.836, 0.002, 28.504], [5.745, 0.009, 29.856], [5.786, 1.884, 31.309], [3.839, 1.909, 32.733], [3.832, 3.84, 28.455], [5.77, 3.832, 29.879], [5.762, 5.797, 31.279], [3.811, 5.775, 32.709]]}, "superlattice_after_relaxing": {"cell_A": [[7.682, 0.0, 0.0], [0.0, 7.682, 0.0], [0.0, 0.0, 33.453]], "symbols": ["Si", "Si", "Si", "Si", "Si", "Si", "Si", "Si", "Si", "Si", "Si", "Si", "Si", "Si", "Si", "Si", "Si", "Si", "Si", "Si", "Si", "Si", "Si", "Si", "Si", "Si", "Si", "Si", "Si", "Si", "Si", "Si", "Si", "Si", "Si", "Si", "Si", "Si", "Si", "Si", "Si", "Si", "Si", "Si", "Si", "Si", "Si", "Si", "Ge", "Si", "Ge", "Si", "Ge", "Si", "Ge", "Si", "Ge", "Ge", "Si", "Ge", "Ge", "Ge", "Ge", "Ge", "Si", "Si", "Ge", "Ge", "Ge", "Ge", "Ge", "Ge", "Ge", "Ge", "Ge", "Ge", "Ge", "Ge", "Ge", "Ge", "Ge", "Si", "Ge", "Si", "Ge", "Ge", "Si", "Ge", "Si", "Si", "Ge", "Ge", "Ge", "Ge", "Ge", "Ge"], "positions_A": [[0.004, 0.019, 0.681], [1.916, 0.003, 2.044], [1.92, 1.924, 3.396], [-0.002, 1.922, 4.751], [-0.001, 0.0, 6.109], [1.921, 0.0, 7.467], [1.92, 1.921, 8.827], [-0.0, 1.923, 10.187], [-0.0, -0.0, 11.54], [1.923, -0.002, 12.892], [1.927, 1.91, 14.257], [0.006, 1.907, 15.603], [0.004, 3.823, 0.654], [1.914, 3.839, 2.028], [1.916, 5.759, 3.392], [0.0, 5.76, 4.753], [-0.001, 3.841, 6.111], [1.921, 3.841, 7.467], [1.92, 5.761, 8.827], [-0.0, 5.759, 10.187], [-0.0, 3.841, 11.553], [1.925, 3.842, 12.91], [1.927, 5.771, 14.262], [0.0, 5.772, 15.597], [3.837, -0.006, 0.7], [5.766, -0.003, 2.035], [5.762, 1.924, 3.386], [3.843, 1.923, 4.749], [3.842, -0.001, 6.107], [5.761, -0.0, 7.468], [5.762, 1.921, 8.826], [3.841, 1.922, 10.183], [3.842, 0.001, 11.537], [5.76, 0.0, 12.896], [5.755, 1.91, 14.267], [3.836, 1.887, 15.628], [3.837, 3.849, 0.682], [5.768, 3.844, 2.019], [5.766, 5.758, 3.391], [3.841, 5.76, 4.747], [3.842, 3.842, 6.109], [5.761, 3.841, 7.468], [5.762, 5.761, 8.827], [3.842, 5.759, 10.184], [3.842, 3.84, 11.546], [5.757, 3.84, 12.913], [5.755, 5.771, 14.263], [3.841, 5.794, 15.629], [0.004, -0.004, 17.024], [1.942, 7.662, 18.423], [1.898, 1.887, 19.85], [0.005, 1.905, 21.278], [0.031, 0.024, 22.718], [1.911, 0.009, 24.158], [1.897, 1.885, 25.602], [0.011, 1.904, 27.037], [0.004, 3.843, 16.977], [1.917, 3.862, 18.448], [1.923, 5.793, 19.827], [0.03, 5.779, 21.256], [0.004, 3.819, 22.682], [1.915, 3.833, 24.164], [1.92, 5.798, 25.575], [0.006, 5.774, 27.033], [3.836, 0.001, 17.034], [5.74, 0.005, 18.401], [5.786, 1.881, 19.857], [3.838, 1.909, 21.284], [3.809, 7.684, 22.749], [5.769, 0.004, 24.153], [5.784, 1.911, 25.629], [3.831, 1.88, 27.06], [3.838, 3.839, 16.99], [5.766, 3.837, 18.434], [5.758, 5.801, 19.834], [3.81, 5.776, 21.267], [3.837, 3.841, 22.713], [5.766, 3.836, 24.159], [5.761, 5.769, 25.6], [3.835, 5.802, 27.055], [0.004, 0.023, 28.49], [1.937, 7.666, 29.896], [1.897, 1.887, 31.329], [-0.0, 1.906, 32.754], [0.012, 3.814, 28.434], [1.912, 3.857, 29.92], [1.918, 5.792, 31.295], [0.026, 5.777, 32.728], [3.836, 0.001, 28.516], [5.744, 0.01, 29.872], [5.786, 1.889, 31.324], [3.842, 1.913, 32.762], [3.83, 3.84, 28.463], [5.77, 3.831, 29.886], [5.763, 5.793, 31.289], [3.814, 5.771, 32.728]]}, "run_times": ["r²SCAN+rVV10 relaxation of a strained layer in VASP, 2 runs (4 to 32 atoms): 43 to 1,744 s each on 16 vCPUs (AMD EPYC).", "r²SCAN and HSE06 levels of a strained layer in VASP, 2 runs (4 to 32 atoms): 32 to 2,555 s each on 16 vCPUs (AMD EPYC, Intel Xeon).", "r²SCAN levels of a strained layer, without and with spin–orbit coupling, in VASP, 2 runs (4 to 32 atoms): 29 to 605 s each on 16 vCPUs (AMD EPYC, Intel Xeon).", "r²SCAN relaxation of the superlattice in VASP (96 atoms): 1,486 s on 60 vCPUs (AMD EPYC)."]}